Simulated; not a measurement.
{"material": "amorphous Ta₇₅Ba₂₅ oxide", "family": "amorphous high-κ oxides", "design": {"base": "Ta", "second": "Ba", "second_percent": 25, "third": null, "third_percent": 0, "fourth": null, "fourth_percent": 0, "nitrogen": 0}, "nominal_atomic_percent": {"Ba": 8.0, "O": 68.0, "Ta": 24.0}, "method": "One cell of this glass, which learned potentials quenched from the melt and DFT then relaxed. One cell's values scatter about the glass's. Springs kept the hot anions from pairing. So fast a quench leaves more disorder than a real glass has, and the composition may really crystallise or unmix. VASP then calculated the cells in r²SCAN+rVV10 at one k-point, without spin. A cell counts as relaxed if no force is over 0.15 eV/Å. A learned potential proposes how the ions follow a strain or a field, and directions in which it slides are pinned. That can leave one cell's modulus a fifth too high. The moduli are Voigt's averages, an upper bound. Neighbours are counted within 1.32 times the cation's usual distance to its three nearest anions, and their means are over the cations. The mean bond length averages each kind of bond's median. The formation energy is from the elements' crystals and molecules, whose runs had their own cutoff and k-meshes, with no correction. The electrons' responses are plain r²SCAN's. The spectrum is of independent electrons on a finer mesh, with the empty bands raised by HSE06's shift. Tauc's line is fitted where α is 30,000 to 200,000 per cm, and no gap is given where it ends well below the cells' lowest transitions. The index is at 633 nm, from ε∞ in a finite field, with that spectrum's dispersion.", "check_against_measurements": {"summary": "Against measurements on dense films and bulk glasses of oxides and oxynitrides, this method's mean error, and its root-mean-square error in a change, were: density 1% low and 5% (45 cases); Young's modulus 18% low and 21% (29 cases); index 1% high and 3% (34 cases); dielectric constant κ 3% low and 37% (76 cases); Tauc gap 13% low and 23% (31 cases, and 1 with no value). Over amorphous materials of all sorts, they were 1% high and 2% for 50 bond lengths, and 1% high and 13% for 53 coordination numbers. No formation energy or thermal conductivity was compared.", "properties": {"density": {"bar": "met", "least_change_taken_as_resolved": "12%"}, "Young's modulus": {"bar": "missed, with an error in a change of 21% (23% among films), against a bar of 11% and 64% for predicting no change", "least_change_taken_as_resolved": "26%"}, "refractive index": {"bar": "missed, with an error in a change of 4.1% among films, against a bar of 3.5% and 19% for predicting no change", "least_change_taken_as_resolved": "7%"}, "dielectric constant κ": {"bar": "missed, with an error in a change of 37% (45% among films), against a bar of 15% and 90% for predicting no change", "least_change_taken_as_resolved": "57%"}, "Tauc gap": {"bar": "missed, with an error in a change of 23%, against a bar of 9% and 39% for predicting no change", "least_change_taken_as_resolved": "26%"}, "mean bond length": {"bar": "missed, with an error in a change of 2.7% among films, against a bar of 2% and 22% for predicting no change", "least_change_taken_as_resolved": "4%"}, "mean coordination number": {"bar": "missed, with an error in a change of 13% (15% among films), against a bar of 10% and 69% for predicting no change", "least_change_taken_as_resolved": "17%"}}}, "atoms_in_the_cell": {"Ba": 8, "O": 68, "Ta": 24}, "density_g_per_cm3": 6.907, "youngs_modulus_gpa": 70.981, "mean_coordination": 6.062, "mean_bond_length_angstrom": 2.223, "formation_energy_ev_per_atom": -3.159, "bulk_modulus_gpa": 62.755, "shear_modulus_gpa": 27.061, "failures": [], "structure_from_the_learned_potential": {"cubic_cell_side_angstrom": 11.661, "positions_angstrom": {"Ba": [[1.574, 8.063, 5.371], [0.522, 1.533, 8.995], [8.02, 8.993, 9.294], [7.299, 3.939, 7.193], [10.726, 10.836, 0.873], [3.075, 4.947, 2.693], [4.605, 0.318, 8.133], [10.433, 5.937, 2.908]], "O": [[3.362, 2.694, 4.041], [1.717, 0.097, 3.82], [2.148, 1.369, 1.413], [2.064, 6.412, 0.309], [9.62, 5.255, 6.567], [8.555, 2.133, 5.73], [1.163, 7.618, 9.157], [0.251, 8.608, 11.396], [8.34, 8.107, 6.797], [9.783, 4.621, 0.379], [0.652, 4.649, 1.649], [5.321, 2.428, 11.511], [11.602, 5.576, 10.38], [9.156, 0.708, 8.108], [3.561, 9.739, 3.122], [8.248, 4.67, 9.808], [8.198, 2.505, 11.392], [2.434, 4.889, 9.612], [1.113, 10.632, 9.156], [2.975, 1.433, 9.996], [10.154, 10.005, 10.047], [10.108, 1.171, 10.777], [7.252, 1.67, 3.592], [1.41, 3.979, 5.656], [0.242, 6.196, 6.791], [11.556, 11.479, 6.354], [6.432, 8.359, 11.287], [1.58, 10.196, 1.438], [3.943, 4.985, 5.176], [0.113, 4.144, 8.209], [5.173, 2.202, 5.724], [8.371, 3.978, 2.847], [9.824, 6.816, 8.837], [5.968, 10.33, 4.682], [0.171, 3.006, 11.221], [10.523, 7.56, 4.993], [4.492, 0.527, 3.147], [7.935, 6.605, 2.329], [2.604, 10.353, 6.199], [2.889, 3.638, 0.299], [8.865, 9.29, 1.603], [11.032, 8.746, 7.536], [6.795, 5.034, 4.739], [4.058, 7.686, 4.783], [8.706, 10.753, 5.825], [1.06, 7.607, 2.582], [6.144, 8.76, 2.2], [5.452, 6.02, 7.126], [5.54, 4.572, 9.601], [4.031, 11.639, 0.621], [10.924, 2.297, 6.726], [7.477, 11.306, 10.339], [3.974, 3.686, 7.574], [10.048, 2.015, 2.0], [4.372, 7.008, 9.626], [6.942, 2.23, 9.223], [5.347, 6.243, 3.074], [3.478, 8.608, 0.471], [6.533, 7.907, 4.977], [8.778, 7.178, 11.405], [2.7, 6.19, 7.475], [5.472, 3.516, 2.726], [6.427, 10.051, 7.413], [2.444, 1.535, 6.577], [6.627, 4.806, 0.659], [10.115, 0.833, 4.273], [10.404, 3.703, 4.522], [4.558, 9.92, 9.634]], "Ta": [[7.279, 9.523, 5.942], [5.107, 8.956, 3.738], [1.628, 0.09, 5.662], [11.22, 4.114, 6.322], [6.751, 4.985, 2.623], [3.505, 1.758, 0.022], [5.405, 6.244, 5.222], [4.086, 5.369, 8.518], [9.079, 2.409, 3.822], [8.361, 1.076, 9.809], [10.091, 2.77, 0.327], [7.642, 8.07, 1.191], [0.025, 9.229, 9.339], [5.372, 1.962, 3.86], [1.076, 5.866, 8.561], [1.619, 8.205, 0.935], [6.604, 3.625, 10.819], [4.646, 8.498, 10.689], [9.768, 0.681, 6.18], [1.298, 4.656, 11.615], [3.201, 3.279, 5.804], [10.07, 7.234, 6.723], [9.587, 5.824, 10.408], [2.874, 11.405, 2.155]]}}, "structure_relaxed_by_dft": {"cubic_cell_side_angstrom": 11.622, "positions_angstrom": {"Ba": [[1.562, 8.072, 5.397], [0.528, 1.517, 8.954], [8.025, 8.987, 9.215], [7.248, 3.898, 7.211], [10.743, 10.863, 0.926], [3.023, 5.031, 2.722], [4.542, 0.281, 8.064], [10.403, 5.955, 2.857]], "O": [[3.323, 2.688, 4.015], [1.717, 0.048, 3.792], [2.118, 1.282, 1.383], [2.086, 6.356, 0.301], [9.547, 5.258, 6.489], [8.527, 2.173, 5.694], [1.167, 7.577, 9.115], [0.264, 8.543, 11.355], [8.305, 8.105, 6.742], [9.75, 4.625, 0.373], [0.639, 4.595, 1.657], [5.332, 2.4, 11.563], [11.574, 5.552, 10.364], [9.11, 0.721, 8.075], [3.579, 9.622, 3.094], [8.199, 4.652, 9.787], [8.185, 2.496, 11.377], [2.389, 4.815, 9.598], [1.158, 10.595, 9.139], [2.98, 1.431, 9.962], [10.146, 9.991, 10.028], [10.086, 1.171, 10.743], [7.207, 1.717, 3.534], [1.401, 3.99, 5.64], [0.225, 6.167, 6.743], [11.495, 11.392, 6.327], [6.453, 8.299, 11.169], [1.571, 10.106, 1.454], [3.94, 4.953, 5.176], [0.013, 4.129, 8.187], [5.155, 2.198, 5.688], [8.326, 4.037, 2.849], [9.838, 6.747, 8.757], [5.94, 10.201, 4.555], [0.191, 2.987, 11.147], [10.497, 7.569, 4.936], [4.477, 0.517, 3.136], [7.913, 6.646, 2.312], [2.612, 10.365, 6.213], [2.907, 3.596, 0.36], [8.901, 9.299, 1.567], [10.994, 8.718, 7.52], [6.714, 5.043, 4.724], [4.001, 7.617, 4.846], [8.658, 10.745, 5.769], [1.122, 7.5, 2.599], [6.158, 8.812, 2.073], [5.438, 5.99, 7.195], [5.478, 4.531, 9.633], [4.047, 11.546, 0.615], [10.933, 2.271, 6.648], [7.455, 11.237, 10.337], [3.983, 3.642, 7.56], [10.02, 2.027, 2.009], [4.302, 6.963, 9.606], [6.902, 2.217, 9.234], [5.328, 6.437, 3.066], [3.497, 8.538, 0.504], [6.509, 7.846, 4.994], [8.815, 7.187, 11.335], [2.658, 6.106, 7.462], [5.41, 3.61, 2.744], [6.381, 10.059, 7.357], [2.408, 1.547, 6.571], [6.594, 4.829, 0.688], [10.073, 0.847, 4.244], [10.396, 3.713, 4.471], [4.507, 9.877, 9.589]], "Ta": [[7.22, 9.527, 5.871], [5.117, 8.744, 3.634], [1.602, 0.102, 5.635], [11.165, 4.121, 6.268], [6.716, 5.059, 2.652], [3.506, 1.717, 0.038], [5.35, 6.244, 5.319], [4.036, 5.312, 8.556], [9.037, 2.433, 3.799], [8.329, 1.057, 9.798], [10.074, 2.774, 0.327], [7.665, 8.093, 1.131], [0.052, 9.198, 9.324], [5.324, 1.996, 3.817], [1.023, 5.823, 8.531], [1.637, 8.152, 0.945], [6.584, 3.611, 10.839], [4.64, 8.461, 10.65], [9.743, 0.688, 6.152], [1.319, 4.602, 11.584], [3.186, 3.263, 5.797], [10.014, 7.225, 6.666], [9.571, 5.797, 10.359], [2.904, 11.305, 2.16]]}}, "run_times": ["melt and quench on the learned potential PET-MAD-S 1.6 (with VASP's single points, to correct its pressure), 6 runs (100 atoms): 7,286 to 10,994 s each on 4 vCPUs (AMD EPYC).", "r²SCAN+rVV10 relaxation in VASP, 6 runs (100 atoms): 743 to 3,714 s each on 16 vCPUs (AMD EPYC, Intel Xeon).", "r²SCAN response to a field in VASP, 4 runs (100 atoms): 1,160 to 3,795 s each on 16 vCPUs (AMD EPYC, Intel Xeon).", "r²SCAN+rVV10 force constants in VASP, 4 runs (100 atoms): 911 to 1,500 s each on 16 vCPUs (AMD EPYC, Intel Xeon).", "r²SCAN+rVV10 elastic constants in VASP, 6 runs (100 atoms): 842 to 1,855 s each on 16 vCPUs (AMD EPYC, Intel Xeon).", "HSE06 levels in VASP, 4 runs (100 atoms): 293 to 529 s each on 16 vCPUs (AMD EPYC, Intel Xeon).", "r²SCAN optical spectrum in VASP, 4 runs (100 atoms): 1,030 to 1,357 s each on 16 vCPUs (AMD EPYC)."]}